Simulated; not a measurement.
{"formula": "Pd8Sb2Te", "space_group": "C2/m", "property": "Bader charges", "method": {"name": "r²SCAN, with Bader's analysis of the density", "program": "our DFT code", "known_error": "In our tests on over 100 crystals, our DFT code's and VASP's mean charges of an element differed by 0.01 e in the median, and by about 0.3 e at most, in perchlorates, where our DFT code's match a calculation with all the electrons."}, "notes": ["Sites are numbered by element in the order of the structure's list, and are given only where an element's atoms differ by 0.05 e or more.", "A Bader charge is not an oxidation state: in a salt it's usually smaller, and in an alloy it also counts how the atoms share the space.", "Our own script averages the atoms' charges, and gives any maximum of the density on a bond between two like atoms of a non-metal or metalloid to those atoms.", "Electrons between the atoms, as in an electride, count as an atom's unless the density has a maximum there.", "The values leave out spin–orbit coupling."], "values": {"mean_charges_e": {"Pd": -0.19, "Sb": 0.62, "Te": 0.28}, "charges_of_unlike_sites_e": {"Pd1": -0.2, "Pd2": -0.22, "Pd3": -0.17, "Pd4": -0.17}, "mean_basin_volumes_Å3": {"Pd": 16.8, "Sb": 17.0, "Te": 19.6}}, "structure": {"cell": {"a": 14.711, "b": 4.267, "c": 6.455, "beta": 111.66}, "sites": [["Pd", "4i", 0.0951, 0, 0.4476], ["Pd", "4i", 0.1685, 0, 0.9323], ["Pd", "4i", 0.3164, 0, 0.7353], ["Pd", "4i", 0.4755, 0, 0.2447], ["Sb", "4i", 0.3134, 0, 0.3236], ["Te", "2a", 0, 0, 0]], "relaxed_in": "r²SCAN", "starting_structure": "a calculated one from the Alexandria database"}, "ground_state": {"method": "r²SCAN", "program": "our DFT code", "energy_above_hull_meV_per_atom": 39, "magnetic_order": "none"}, "run_times": {"this_property": ["Our DFT code, r²SCAN single point with Bader charges (11 atoms, 480 k-points): 25 s on 16 vCPUs (Intel Xeon)."]}}